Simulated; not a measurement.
{"formula": "Cs2LiGa3F12", "space_group": "R-3m", "property": "relaxed structure and formation energy", "method": {"name": "r²SCAN", "program": "dft", "known_error": "On oxides and halides in our tests, it missed measured formation enthalpies by 0.07 eV per atom and volumes by 1% on average. Its competing phases and elements may have used any of our builds. Put on one zero, their energies agreed within 0.13 meV per atom in nine of ten, but about one magnetic run in fifty ended in another state."}, "notes": ["A learned potential took the relaxation's first steps, and DFT finished it. No distortion of lower symmetry was looked for, except any that an order of spins or orbitals brings, so the crystal may be unstable against one.", "The hull is built from a list of measured and predicted phases of these elements, in the same method. Most of those were relaxed by a learned potential and then loosely by DFT, which in a few left the potential's cell as it was.", "A label such as F1 counts that element's sites, in the structure's order.", "The formation energy is relative to bcc Cs, bcc Li, α-Ga and F₂ molecules.", "Our list of phases has no other structure of this formula, so none was compared.", "The gap of a halide in r²SCAN is typically 25 to 35% too narrow, by our tests."], "structure": {"cell": {"a": 7.249, "c": 17.523}, "sites": [["Cs", "6c", 0, 0, 0.37], ["Li", "3a", 0, 0, 0], ["Ga", "9d", 0.5, 0, 0.5], ["F", "18h", 0.1281, 0.8719, 0.1872], ["F", "18h", 0.1338, 0.8662, 0.9346]], "relaxed_in": "r²SCAN", "before_relaxation": {"source": "a calculated one from the Alexandria database", "space_group": "R-3m", "cell": {"a": 7.4, "c": 17.743}, "sites": [["Cs", "6c", 0, 0, 0.3704], ["Li", "3a", 0, 0, 0], ["Ga", "9d", 0.5, 0, 0.5], ["F", "18h", 0.1285, 0.8715, 0.1867], ["F", "18h", 0.1354, 0.8646, 0.9349]]}}, "values": {"formation_energy_eV_per_atom": -3.045, "energy_above_hull_meV_per_atom": 0, "cohesive_energy_eV_per_atom": 4.27, "band_gap_eV": 6.61, "gap_is_direct": false, "least_direct_gap_eV": 6.73, "density_g_per_cm3": 4.43, "volume_Å3_per_atom": 14.77, "magnetic_order": "none", "dimensions_of_bonding": 3, "is_polar": false, "nearest_neighbours_Å": {"Ga–F": 1.82, "Li–F": 2.03, "Cs–F": 3.08}, "neighbours": {"Cs": "6 F (3 at 3.08 and 3 at 3.21 Å) [12 more F at 3.58 to 3.69 Å]", "Li": "6 F at 2.03 Å [LiF₆ octahedron]", "Ga": "6 F (2 at 1.82 and 4 at 1.93 Å) [GaF₆ octahedron]", "F1": "2 Ga at 1.93 Å (140° apart) and 1 Cs at 3.21 Å", "F2": "1 Ga at 1.82 Å, 1 Li at 2.03 Å and 1 Cs at 3.08 Å"}, "shortest_distances_of_other_pairs_Å": {"Li–Ga": 3.59, "Ga–Ga": 3.62}, "lowest_mixture_of_other_formulas": [{"formula": "CsGaF4", "space_group": "Pmmn", "share_of_atoms": 0.667, "formation_energy_eV_per_atom": -3.028, "structure_is_by_analogy": true}, {"formula": "LiGaF4", "space_group": "P2_1/c", "share_of_atoms": 0.333, "formation_energy_eV_per_atom": -3.013, "structure_is_by_analogy": true}], "energy_above_that_mixture_meV_per_atom": -22}, "notes_on_the_results": {"notes": ["Through its 6 F, Li shares corners with 6 Ga. Through its 6 F, Ga shares corners with 2 Li and 4 Ga (Ga–F–Ga 140°). That count leaves out Cs.", "The relaxed crystal is itself among the listed phases, one from Alexandria.", "No moments survive from a start with parallel spins.", "The band gap is indirect, from a point near k = (0.28, 0, 1.28) to Γ. The least direct gap lies at Γ. Here k is in the reciprocal axes of the conventional cell."]}, "run_times": {"relaxation_and_ground_state": ["The learned potential PET-MAD, first guess at the structure, which DFT may not use (18 atoms): 11 s on 4 vCPUs (Intel Xeon).", "r²SCAN single point, 2 runs (18 atoms): 10 s (175 k-points) and 13 s (50 k-points, spin-polarised) on 4 vCPUs (Intel Xeon 6975P-C).", "r²SCAN relaxation (18 atoms, 50 k-points, 4 steps): 17 s on 4 vCPUs (Intel Xeon Platinum 8488C).", "r²SCAN single point with band energies, 2 runs (18 atoms, 50 k-points): 17 s (bands at 14 k-points) and 29 s (bands at 33 k-points) on 4 vCPUs (Intel Xeon).", "Together these used 6.5 vCPU-minutes."]}}